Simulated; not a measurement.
{"formula": "YbPO4", "space_group": "I4_1/amd", "property": "a calculation that gave no result", "of": "the electronic and static permittivities, Born charges and optical vibrations at Γ", "method": {"name": "the dielectric response, starting from the crystal as relaxed in PBE0", "program": "our DFT code", "in_general": "Perturbation theory gives the electronic permittivity and, except in most magnets, the Born charges. Where it can't take the ground state's functional, another stands in. Harmonic vibrations give the ions' part. Against measurements, r²SCAN's electronic permittivity was typically 5% off (HSE06's 2%), at worst 31% high or 66% low, and the top frequency 3%. Across 120 crystals, r²SCAN's static permittivity was typically 4% off below 20, and 21% above. Our DFT code gives the electrons' response and force constants. A repeat uses VASP. Our own scripts take slopes where runs give only forces or Berry phases, impose symmetry and sum rules, find the modes, and apply Gonze and Lee's formulas."}, "notes": ["Its times may leave out other runs that it had begun."], "structure": {"origin_choice": 2, "cell": {"a": 6.844, "c": 5.967}, "sites": [["Yb", "4a", 0, 0.75, 0.125], ["P", "4b", 0, 0.25, 0.375], ["O", "16h", 0, 0.0748, 0.2137]], "relaxed_in": "PBE0", "starting_structure": "a measured one from the Crystallography Open Database"}, "notes_on_the_results": {"notes": ["The electrons, or their response, did not reach self-consistency."]}, "run_times": {"this_calculation": ["Our DFT code, PBE0 DFPT Γ-point phonons with their ground state, with its SCF unconverged, 2 runs (24 atoms, 18 k-points, spin-polarised): 45 s to 4.0 min each on 32 vCPUs."]}}